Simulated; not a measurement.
{"formula": "Ge(SO3)2", "space_group": "P2_1/c", "property": "point defect", "of": {"defect": "interstitial O"}, "method": {"name": "DD-RSH-CAM supercell at one k-point, with the atoms held where r²SCAN left them after a search in PBEsol, and corrected for its size", "program": "VASP 6.6.1, with our DFT code for the band gap and the permittivities, and pydefect 0.10.1 for the correction"}, "notes": ["Charges from 0 to −2 were calculated, in a supercell of 72 atoms whose images lie 9.8 Å apart. There, at one mean-value k-point, away from Γ, VASP relaxed nine defect structures with PBEsol, and then, with r²SCAN, the best at each charge that the defect held. A relaxation stops, often at its first step in the second functional, once it is predicted to gain under 4 meV more in the first or 8 meV in the second, and that gain is counted. One that runs out of steps may have up to 50 meV left. The size correction (after Kumagai and Oba) uses a static permittivity of 6.0 to 8.7 by axis.", "VASP then ran DD-RSH-CAM on four of the defect's structures and on the perfect cell, with the atoms held. Those are the states that were stable in r²SCAN or might become so, and the hybrid hasn't tested any other charge. The valence-band top is the perfect cell's highest level, moved by r²SCAN's step from its k-point to the true top, and the gap of 7.3 eV is DD-RSH-CAM's by our DFT code. DD-RSH-CAM's share of exact exchange falls from 100% at short range to 33% at long range, which is the inverse of the crystal's electronic permittivity, and is half way between at 0.3 Å.", "Only its likeliest places were calculated, so a lower one may have been missed. Only the nearest neighbours are listed, so longer bonds may be left out.", "The remaining notes are on the crystal's structure and ground state.", "The gap in r²SCAN is typically 20 to 30% too narrow, by our tests."], "caution": "Some of these results are doubtful; see the notes after them.", "structure": {"cell": {"a": 4.907, "b": 6.643, "c": 8.67, "beta": 123.88}, "sites": [["Ge", "2a", 0, 0, 0], ["S", "4e", 0.32, 0.1866, 0.8086], ["O", "4e", 0.206, 0.0934, 0.2457], ["O", "4e", 0.2771, 0.1717, 0.9733], ["O", "4e", 0.3035, 0.7152, 0.5857]], "relaxed_in": "r²SCAN", "starting_structure": "a guess, made by putting other elements into another crystal's structure, and relaxing or resizing it with learned potentials"}, "values": {"host_band_gap_eV": 7.27, "stable_charges": [0, -2], "further_charges_may_be_stable": true, "transition_levels": [{"charges": "0/-2", "above_valence_band_eV": 7.09, "below_conduction_band_eV": 0.19}]}, "ground_state": {"method": "r²SCAN", "program": "our DFT code", "energy_above_hull_meV_per_atom": 32, "magnetic_order": "none"}, "notes_on_the_results": {"notes": ["As the Fermi level rises through the gap, the defect's charge goes from 0 to −2. (0/−2) lies 7.09 eV above the valence-band top and 0.19 eV below the conduction-band bottom. It takes more than one electron at once (negative U), and there the charge −1 lies 1.14 eV higher. No positive state was found to be stable in the gap.", "Counting from the valence-band top, the study from r²SCAN's energies, in HSE06's gap of 5.1 eV, has no level in the gap.", "At a charge of −2, it has 1 S at 1.44 Å, and one O atom has moved 1.1 Å away from it. At a charge of 0, it has 1 S at 1.40 Å.", "At a charge of −2, DD-RSH-CAM leaves a force of 4.1 eV/Å, net of any in the perfect cell, on an atom, so that state might gain up to some tenths of an eV by relaxing.", "No run was made at a positive charge, since the search stops where PBEsol shows no level of the defect's own for more holes, so such a state isn't ruled out. That near the conduction-band bottom, and at so high a charge, (0/−2) may not lie in the gap at all, given the error of the correction for the cell's size.", "In the study in r²SCAN, the last electron at a charge of −2 is bound hardly more deeply, if at all, than one that traps itself in the perfect crystal, which gains 0.48 eV with its self-interaction avoided. So it may belong or pass to the host, and that charge may not be stable. In our tests on nine oxides of Zn, Cd or main-group metals, DD-RSH-CAM's gap was always wider than the measured one, by 0.7 eV on average. So this gap may be too wide, and levels may lie nearer one edge or both than is given."], "on_the_method": {"known_error": "This sort of defect wasn't checked systematically, but donors' levels deeper than 0.1 eV were 0.4 eV from measured ones on average, and anion vacancies' 0.2 eV."}}, "run_times": {"this_property": ["Our DFT code, r²SCAN DFPT permittivity and Born charges with their ground state (18 atoms, 48 k-points, further k-points of its own for the field's response): 20 s on 16 vCPUs (Intel Xeon).", "Our DFT code, RPA@r²SCAN dielectric matrix at one q-point with its ground state (18 atoms, 2 k-points, 979 empty bands, 150 eV screening cutoff): 15 s on 16 vCPUs (AMD EPYC).", "Our DFT code, DD-RSH-CAM single point (18 atoms, 24 k-points): 38 s on 16 vCPUs (AMD EPYC).", "Our DFT code, DD-RSH-CAM's screened stand-in single point with band energies (18 atoms, 24 k-points, bands at 1 k-point): 39 s on 16 vCPUs (AMD EPYC).", "Our DFT code, r²SCAN single point (18 atoms, 48 k-points): 13 s on 4 vCPUs (Intel Xeon).", "Our DFT code, HSE06 single point with band energies (18 atoms, 24 k-points, bands at 1 k-point): 39 s on 16 vCPUs (AMD EPYC).", "Our DFT code, r²SCAN single point with band energies (18 atoms, 72 k-points, bands at 4 k-points): 13 s on 4 vCPUs (AMD EPYC).", "Our DFT code, r²SCAN DFPT Γ-point phonons, permittivity and Born charges with their ground state (18 atoms, 48 k-points, further k-points of its own for the field's response): 35 s on 16 vCPUs (AMD EPYC).", "pydefect, finite-size charge corrections, 14 runs: 2 to 6 s each on 4 vCPUs, summing to 48 s.", "Its runs, timed or not, include those on the perfect crystal, and the semilocal search for the defect's structures."]}}